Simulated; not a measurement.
{"formula": "KP4N7", "space_group": "Pnma", "property": "lattice thermal conductivity", "of": {"temperature_K": 600}, "method": {"name": "the phonons' Boltzmann equation with three-phonon, four-phonon and isotope scattering, and wave-like tunnelling between branches, on forces from r²SCAN", "program": "The DFT code, phono3py 4.13 and FourPhonon 1.3, with our own scripts for the force constants", "known_error": "In our test of r²SCAN near 300 K on 44 crystals that are bonded in three dimensions, it lay typically 13% above single crystals' measured values and 50% above polycrystals', and one in ten was off by a factor of 2."}, "notes": ["The crystal is taken as perfectly ordered, and any mixing of its elements on one kind of site, as in a solid solution, would usually lower the conductivity, and greatly if their masses differ widely.", "The conductivity is a mean over directions, for the perfect lattice as it is at 0 K, whether or not that survives to this temperature.", "The force constants were fitted to the forces in 36 randomly displaced supercells, with Born charges found by perturbation theory with r²SCAN.", "The strongest bonds set the cubic forces' share, which says little of a loosely held atom.", "The carriers' medians are weighted by the heat that each mode carries, and that of the free path needn't be the product of the other two. These medians follow whichever modes still carry the heat, so more scattering can raise them.", "Branches are counted from the lowest at each wavevector.", "The phonons' mesh has 81 wavevectors, and a listed mode's share of the heat is that of all its equivalent wavevectors together. The modes nearest Γ also stand for the longer waves that the mesh misses, so their shares, and those of the lowest frequencies, depend on the mesh. The four-phonon rates are sampled at random, so the lifetime and share of a mode that is scattered mostly that way can be far off.", "Tunnelling between branches is in the conductivity, and is left out of the shares of the heat and of the medians.", "An element's sites are numbered in the order in which the structure lists them.", "Wavevectors q are in the reciprocal axes of the conventional cell.", "The remaining notes are on the crystal's structure and ground state.", "The gap in r²SCAN is typically 20 to 30% too narrow, by our tests."], "structure": {"cell": {"a": 9.86, "b": 12.261, "c": 4.674}, "sites": [["K", "4c", 0.1522, 0.25, 0.238], ["P", "8d", 0.0883, 0.6307, 0.212], ["P", "8d", 0.1564, 0.0005, 0.7193], ["N", "4c", 0.3664, 0.25, 0.797], ["N", "8d", 0.0617, 0.1035, 0.6807], ["N", "8d", 0.1118, 0.6065, 0.8795], ["N", "8d", 0.199, 0.5424, 0.3821]], "relaxed_in": "r²SCAN", "starting_structure": "a calculated one from the Materials Project"}, "values": {"conductivity_W_per_m_K": 5.0, "conductivity_by_axis_W_per_m_K": {"a": 4.8, "b": 4.8, "c": 5.4}, "isotopically_pure_conductivity_W_per_m_K": 5.1, "conductivity_in_100_nm_grains_W_per_m_K": 4.2, "conductivity_by_axis_within_one_100_nm_grain_W_per_m_K": {"a": 4.1, "b": 3.9, "c": 4.6}, "frequency_below_which_heat_is_carried_in_100_nm_grains_cm-1": {"50%": 171, "90%": 492}, "percent_of_heat_by_the_lowest_three_branches_in_100_nm_grains": 36, "lattice_thermal_diffusivity_mm2_per_s": 1.7, "isochoric_heat_capacity_MJ_per_m3_K": 2.89, "heat_carriers": {"median_free_path_nm": 9.7, "median_speed_km_per_s": 3.7, "median_lifetime_ps": 2.7, "percent_of_heat_capacity_that_carries_half_the_heat": 1.1}, "frequency_below_which_heat_is_carried_cm-1": {"50%": 128, "90%": 449}, "percent_of_heat_by_frequency_cm-1": {"0 to 100": 48, "100 to 200": 15, "200 to 300": 14, "300 to 400": 9, "400 to 500": 6, "500 to 600": 3, "600 to 700": 1, "over 700": 4}, "percent_of_heat_by_branch": {"1": 18, "2": 23, "3": 5, "4": 1, "5": 0, "6": 0, "7 to 144": 51}, "modes_that_carry_the_most_heat": [{"branch": 2, "at": "q = (0, 1/3, 1/9)", "equivalent_wavevectors": 4, "frequency_cm-1": 66, "speed_km_per_s": 4.8, "lifetime_ps": 19, "percent_of_heat": 5.9}, {"branch": 2, "at": "q = (0, 0, 1/9)", "equivalent_wavevectors": 2, "frequency_cm-1": 45, "speed_km_per_s": 5.5, "lifetime_ps": 22, "percent_of_heat": 4.2}, {"branch": 2, "at": "q = (1/3, 1/3, 0)", "equivalent_wavevectors": 4, "frequency_cm-1": 77, "speed_km_per_s": 4.7, "lifetime_ps": 9.2, "percent_of_heat": 3.2}, {"branch": 1, "at": "q = (0, 1/3, 1/9)", "equivalent_wavevectors": 4, "frequency_cm-1": 65, "speed_km_per_s": 5.0, "lifetime_ps": 9.4, "percent_of_heat": 3.1}, {"branch": 2, "at": "q = (1/3, 0, 0)", "equivalent_wavevectors": 2, "frequency_cm-1": 62, "speed_km_per_s": 5.0, "lifetime_ps": 10, "percent_of_heat": 2.8}, {"branch": 1, "at": "q = (1/3, 1/3, 0)", "equivalent_wavevectors": 4, "frequency_cm-1": 69, "speed_km_per_s": 4.0, "lifetime_ps": 11, "percent_of_heat": 2.8}, {"branch": 1, "at": "q = (0, 1/3, 0)", "equivalent_wavevectors": 2, "frequency_cm-1": 46, "speed_km_per_s": 4.9, "lifetime_ps": 14, "percent_of_heat": 2.6}, {"branch": 3, "at": "q = (0, 1/3, 0)", "equivalent_wavevectors": 2, "frequency_cm-1": 74, "speed_km_per_s": 5.4, "lifetime_ps": 10.0, "percent_of_heat": 2.4}], "heat_capacity_weighted_anharmonic_linewidth_percent_of_frequency": 1.9, "cubic_forces_at_classical_thermal_displacements_percent_of_harmonic": 16, "four_phonon_percent_of_heat_carrying_phonons_scattering": 19, "tunnelling_percent_of_conductivity": 19}, "ground_state": {"method": "r²SCAN", "program": "dft", "energy_above_hull_meV_per_atom": 0, "magnetic_order": "none"}, "notes_on_the_results": {"notes": ["The conductivity would be 28% higher without four-phonon scattering, and unchanged in the relaxation-time approximation.", "Our own correction for the longest sound waves, which phono3py's mesh samples poorly, gives 13% of the conductivity.", "The grains' walls are taken to scatter every phonon. The conductivity in grains includes 0.95 W/(m K) of tunnelling, which was calculated again with the walls' scattering added to the modes' widths. The values by axis within one grain include tunnelling.", "Tunnelling isn't calculated again for the mean values without four-phonon scattering and with one isotope of each element, but is held at 0.95 W/(m K).", "By the fitted force constants, the lowest optical mode at Γ is 94 cm⁻¹, with 89% of its kinetic energy on K; and the lowest mode of the waves that double the cell, at q = (0, 1/2, 0), is 67 cm⁻¹, moving the atoms mostly along c, with 45% of its kinetic energy on P (24% on P2 and 21% on P1), 37% on N (11% on N2 and 11% on N3) and 18% on K. A mode can be low because its atoms are heavy, so these shares needn't show which atom is held most loosely.", "A separate calculation of its harmonic spectrum, by frozen waves, found no imaginary mode at its own wavevectors."]}, "run_times": {"this_property": ["Drawing of randomly displaced supercells: 5 s on 4 vCPUs (AMD EPYC).", "r²SCAN single point, 40 runs: from 10 s (144 atoms, 2 k-points) to 45 s (240 atoms, 4 k-points) on 16 vCPUs (AMD EPYC), summing to 14 min.", "r²SCAN DFPT permittivity and Born charges with their ground state (48 atoms, 16 k-points, further k-points of its own for the field's response): 36 s on 16 vCPUs (AMD EPYC).", "phono3py and FourPhonon, phonon Boltzmann transport with three-phonon scattering and randomly sampled four-phonon processes, after a fit of force constants to given forces (48 atoms, 81 three-phonon q-points): 8.3 min on 16 vCPUs (Intel Xeon).", "Together these used 6.0 vCPU-hours."]}}